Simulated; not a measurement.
{"formula": "Na2Al(CO3)(PO4)", "space_group": "P2_1/m", "property": "orbital make-up of the electronic states", "method": {"name": "r²SCAN, with Löwdin's projections of the states", "program": "our DFT code", "known_error": "In our tests on 61 crystals, our DFT code and VASP agreed within 0.05 eV on a centre and 1 point on a share nine times in ten, but another choice of orbitals often changes a share by 10 to 60% of itself, and typically moves a centre by 0.1 eV, or by 0.3 for an early metal's d and 0.7 for a metal's p."}, "notes": ["Our DFT code projects the states on free atoms' orbitals, made orthogonal by Löwdin's method, and our own script averages over energy, so counts and shares are approximate.", "A shell's centre is the mean energy of the middle 80% of its filled states, over all its element's atoms, and its marks are the means around their 10% and 90% points. Its count includes its share of the bonds, so a formally empty shell has one too.", "What a shell has below the lowest energy that is counted, as in the 2s bands of N, O and F, is left out, so its count can be short.", "Energies are from the valence-band top, and states are counted down to −12 eV. A shell may have gaps between its marks, so its centre is a mean and needn't be a level. Weight in a distant band can pull a mark far out, and the centre too.", "The shares of the highest filled and the lowest empty state are means over any states that are degenerate with them. Those within 0.3 eV can differ, since a flatter band nearby can outweigh that state.", "The remaining notes are on the crystal's structure and ground state.", "The gap in r²SCAN is typically 20 to 30% too narrow, by our tests."], "caution": "Some of these results are doubtful; see the notes after them.", "structure": {"cell": {"a": 5.118, "b": 6.324, "c": 8.819, "beta": 91.93}, "sites": [["Na", "4f", 0.231, 0.0074, 0.2755], ["Al", "2e", 0.2161, 0.25, 0.8525], ["C", "2e", 0.2843, 0.25, 0.5881], ["P", "2e", 0.7232, 0.25, 0.0689], ["O", "2e", 0.0532, 0.25, 0.6444], ["O", "2e", 0.3307, 0.25, 0.4508], ["O", "2e", 0.4251, 0.25, 0.0283], ["O", "2e", 0.4679, 0.25, 0.6962], ["O", "2e", 0.8769, 0.25, 0.9216], ["O", "4f", 0.2067, 0.5528, 0.838]], "relaxed_in": "r²SCAN", "starting_structure": "a calculated one from the Materials Project"}, "values": {"filled_shells": {"Al 3p": {"electrons_per_atom": 0.7, "centre_eV": -5.37, "lower_mark_eV": -8.0, "upper_mark_eV": -2.2}, "C 2p": {"electrons_per_atom": 1.4, "centre_eV": -5.45, "lower_mark_eV": -6.3, "upper_mark_eV": -4.5}, "P 3p": {"electrons_per_atom": 1.1, "centre_eV": -5.4, "lower_mark_eV": -6.8, "upper_mark_eV": -2.8}, "O 2p": {"electrons_per_atom": 5.0, "centre_eV": -2.89, "lower_mark_eV": -6.7, "upper_mark_eV": -0.5}}, "shares_within_0.3_eV_of_the_valence_band_top_percent": {"O 2p": 98, "Al 3p": 1, "the rest": 2}, "shares_within_0.3_eV_of_the_conduction_band_bottom_percent": {"Al 3p": 2, "O 2p": 2, "C 2p": 1, "the rest": 95}, "shares_of_the_highest_filled_state_percent": {"O 2p": 97, "Al 3p": 1, "the rest": 2}, "shares_of_the_lowest_empty_state_percent": {"Al 3p": 1, "the rest": 98}}, "ground_state": {"method": "r²SCAN", "program": "our DFT code", "energy_above_hull_meV_per_atom": 8, "magnetic_order": "none"}, "notes_on_the_results": {"notes": ["The rest of the states lies in shells that aren't named, such as most elements' outer s, or in no orbital, as between the atoms. At the conduction-band bottom it is so large that the named shells are a poor description. Most metals' empty p shells aren't projected on, so their neighbours' counts and shares take in part of that weight."]}, "run_times": {"this_property": ["Our DFT code, r²SCAN single point with density of states (24 atoms, 60 k-points, 693-point k-mesh for the density of states): 44 s on 16 vCPUs (Intel Xeon)."]}}